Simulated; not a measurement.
{"formula": "Rb3(B12H12)I", "space_group": "R-3m", "property": "infrared spectrum", "method": {"name": "r²SCAN, from the harmonic vibrations at Γ and the Born charges", "program": "dft", "known_error": "In our tests of r²SCAN on 200 measured infrared and Raman lines of 41 crystals, half of the frequencies were within 1.6% and nine in ten within 7%, soft ones worst, but no intensity was compared with a measurement."}, "notes": ["By symmetry, the optical modes are 8A1g + 12Eg, seen in Raman spectra alone; 10A2u + 15Eu, seen in infrared spectra alone; and 5A1u + 4A2g, seen in neither.", "Only a few kinds of bond are examined in naming a mode's motion, so it may also stretch others.", "The lines are at their harmonic, transverse frequencies. Stability away from Γ wasn't calculated. Intensities are areas, averaged over directions and for a mole of the formula as it's written. A relative one has the largest as 100, and is null where symmetry forbids the line. Brackets give the direction of the field that is absorbed. Only the main shares of the kinetic energy are given.", "Harmonic stretches of bonds to H lie several per cent above the real ones.", "The values leave out spin–orbit coupling.", "The remaining notes are on the crystal's structure and ground state.", "The gap in r²SCAN is typically 20 to 30% too narrow, by our tests.", "With spin–orbit coupling a gap in r²SCAN is usually too narrow, so it needn't be nearer the real one than the gap without."], "structure": {"cell": {"a": 10.404, "c": 11.502}, "sites": [["Rb", "9d", 0.5, 0, 0.5], ["B", "18h", 0.0568, 0.9432, 0.3832], ["B", "18h", 0.0921, 0.9079, 0.5277], ["H", "18h", 0.0972, 0.9028, 0.3006], ["H", "18h", 0.1574, 0.8426, 0.5482], ["I", "3a", 0, 0, 0]], "relaxed_in": "r²SCAN", "starting_structure": "a calculated one from the Materials Project"}, "values": {"infrared_active_lines": 25, "strongest_line_cm-1": 2537, "its_intensity_km_per_mol": 2229, "total_intensity_km_per_mol": 4979, "highest_polar_longitudinal_frequency_cm-1": 2587, "lines": [{"frequency_cm-1": 36, "symmetry": "A1u", "relative_intensity": null, "raman_active": false, "kinetic_energy": "Rb 100%"}, {"frequency_cm-1": 37, "symmetry": "Eu (⊥ c)", "relative_intensity": 0, "raman_active": false, "kinetic_energy": "Rb 94%"}, {"frequency_cm-1": 46, "symmetry": "A2u (∥ c)", "relative_intensity": 0, "raman_active": false, "kinetic_energy": "Rb 49%, I 42%"}, {"frequency_cm-1": 47, "symmetry": "Eu (⊥ c)", "relative_intensity": 1, "raman_active": false, "kinetic_energy": "Rb 69%, I 30%"}, {"frequency_cm-1": 67, "symmetry": "A2u (∥ c)", "relative_intensity": 5, "raman_active": false, "kinetic_energy": "B 58%, Rb 37%", "motion": "shifts B₁₂H₁₂ groups"}, {"frequency_cm-1": 70, "symmetry": "Eu (⊥ c)", "relative_intensity": 6, "raman_active": false, "kinetic_energy": "B 62%, Rb 26%", "motion": "shifts B₁₂H₁₂ groups"}, {"frequency_cm-1": 73, "symmetry": "A2g", "relative_intensity": null, "raman_active": false, "kinetic_energy": "B 80%, H 20%", "motion": "turns B₁₂H₁₂ groups"}, {"frequency_cm-1": 101, "symmetry": "A2u (∥ c)", "relative_intensity": 0, "raman_active": false, "kinetic_energy": "Rb 65%, I 34%"}, {"frequency_cm-1": 105, "symmetry": "Eu (⊥ c)", "relative_intensity": 2, "raman_active": false, "kinetic_energy": "Rb 63%, I 37%"}, {"frequency_cm-1": 118, "symmetry": "Eg", "relative_intensity": null, "raman_active": true, "kinetic_energy": "B 80%, H 20%", "motion": "turns B₁₂H₁₂ groups"}, {"frequency_cm-1": 543, "symmetry": "Eu (⊥ c)", "relative_intensity": 0, "raman_active": false, "kinetic_energy": "B 86%", "motion": "stretches B–B antisymmetrically"}, {"frequency_cm-1": 551, "symmetry": "Eu (⊥ c)", "relative_intensity": 0, "raman_active": false, "kinetic_energy": "B 86%", "motion": "stretches B–B antisymmetrically"}, {"frequency_cm-1": 551, "symmetry": "A1u", "relative_intensity": null, "raman_active": false, "kinetic_energy": "B 87%", "motion": "stretches B–B antisymmetrically"}, {"frequency_cm-1": 588, "symmetry": "A1g", "relative_intensity": null, "raman_active": true, "kinetic_energy": "B 89%", "motion": "stretches B–B antisymmetrically"}, {"frequency_cm-1": 593, "symmetry": "Eg", "relative_intensity": null, "raman_active": true, "kinetic_energy": "B 89%", "motion": "stretches B–B antisymmetrically"}, {"frequency_cm-1": 596, "symmetry": "Eg", "relative_intensity": null, "raman_active": true, "kinetic_energy": "B 90%", "motion": "stretches B–B antisymmetrically"}, {"frequency_cm-1": 685, "symmetry": "Eg", "relative_intensity": null, "raman_active": true, "kinetic_energy": "B 71%, H 29%", "motion": "stretches B–B antisymmetrically"}, {"frequency_cm-1": 687, "symmetry": "A1g", "relative_intensity": null, "raman_active": true, "kinetic_energy": "B 69%, H 31%", "motion": "stretches B–B antisymmetrically"}, {"frequency_cm-1": 694, "symmetry": "A2g", "relative_intensity": null, "raman_active": false, "kinetic_energy": "B 73%, H 27%", "motion": "stretches B–B antisymmetrically"}, {"frequency_cm-1": 722, "symmetry": "A2u (∥ c)", "relative_intensity": 2, "raman_active": false, "kinetic_energy": "B 52%, H 48%"}, {"frequency_cm-1": 728, "symmetry": "Eu (⊥ c)", "relative_intensity": 2, "raman_active": false, "kinetic_energy": "B 55%, H 45%", "motion": "stretches B–B"}, {"frequency_cm-1": 758, "symmetry": "A2u (∥ c)", "relative_intensity": 0, "raman_active": false, "kinetic_energy": "H 59%, B 41%", "motion": "bends B₁₂H₁₂ groups"}, {"frequency_cm-1": 762, "symmetry": "A1g", "relative_intensity": null, "raman_active": true, "kinetic_energy": "B 88%", "motion": "stretches B–B symmetrically"}, {"frequency_cm-1": 770, "symmetry": "A1u", "relative_intensity": null, "raman_active": false, "kinetic_energy": "B 54%, H 46%"}, {"frequency_cm-1": 770, "symmetry": "Eu (⊥ c)", "relative_intensity": 0, "raman_active": false, "kinetic_energy": "B 77%, H 23%", "motion": "stretches B–B antisymmetrically"}, {"frequency_cm-1": 771, "symmetry": "A2u (∥ c)", "relative_intensity": 0, "raman_active": false, "kinetic_energy": "B 91%", "motion": "stretches B–B"}, {"frequency_cm-1": 777, "symmetry": "Eu (⊥ c)", "relative_intensity": 0, "raman_active": false, "kinetic_energy": "B 64%, H 36%", "motion": "stretches B–B antisymmetrically"}, {"frequency_cm-1": 778, "symmetry": "Eg", "relative_intensity": null, "raman_active": true, "kinetic_energy": "H 61%, B 39%", "motion": "bends B₁₂H₁₂ groups"}, {"frequency_cm-1": 780, "symmetry": "A1g", "relative_intensity": null, "raman_active": true, "kinetic_energy": "H 61%, B 39%", "motion": "bends B₁₂H₁₂ groups"}, {"frequency_cm-1": 794, "symmetry": "Eg", "relative_intensity": null, "raman_active": true, "kinetic_energy": "H 58%, B 42%", "motion": "bends B₁₂H₁₂ groups"}, {"frequency_cm-1": 874, "symmetry": "A2u (∥ c)", "relative_intensity": 0, "raman_active": false, "kinetic_energy": "B 61%, H 39%", "motion": "stretches B–B antisymmetrically"}, {"frequency_cm-1": 893, "symmetry": "Eu (⊥ c)", "relative_intensity": 0, "raman_active": false, "kinetic_energy": "B 52%, H 48%"}, {"frequency_cm-1": 894, "symmetry": "A1u", "relative_intensity": null, "raman_active": false, "kinetic_energy": "H 54%, B 46%"}, {"frequency_cm-1": 948, "symmetry": "A1g", "relative_intensity": null, "raman_active": true, "kinetic_energy": "H 68%, B 32%", "motion": "bends B₁₂H₁₂ groups"}, {"frequency_cm-1": 949, "symmetry": "Eu (⊥ c)", "relative_intensity": 0, "raman_active": false, "kinetic_energy": "H 85%", "motion": "bends B₁₂H₁₂ groups"}, {"frequency_cm-1": 950, "symmetry": "Eg", "relative_intensity": null, "raman_active": true, "kinetic_energy": "H 67%, B 33%", "motion": "bends B₁₂H₁₂ groups"}, {"frequency_cm-1": 960, "symmetry": "A1g", "relative_intensity": null, "raman_active": true, "kinetic_energy": "B 65%, H 35%", "motion": "stretches B–B"}, {"frequency_cm-1": 961, "symmetry": "Eg", "relative_intensity": null, "raman_active": true, "kinetic_energy": "H 53%, B 47%", "motion": "bends B₁₂H₁₂ groups"}, {"frequency_cm-1": 968, "symmetry": "Eg", "relative_intensity": null, "raman_active": true, "kinetic_energy": "B 57%, H 43%", "motion": "stretches B–B"}, {"frequency_cm-1": 971, "symmetry": "Eu (⊥ c)", "relative_intensity": 0, "raman_active": false, "kinetic_energy": "H 86%", "motion": "bends B₁₂H₁₂ groups"}, {"frequency_cm-1": 973, "symmetry": "A2g", "relative_intensity": null, "raman_active": false, "kinetic_energy": "H 75%, B 25%", "motion": "bends B₁₂H₁₂ groups"}, {"frequency_cm-1": 988, "symmetry": "Eg", "relative_intensity": null, "raman_active": true, "kinetic_energy": "H 66%, B 34%", "motion": "bends B₁₂H₁₂ groups"}, {"frequency_cm-1": 993, "symmetry": "A1u", "relative_intensity": null, "raman_active": false, "kinetic_energy": "H 87%", "motion": "bends B₁₂H₁₂ groups"}, {"frequency_cm-1": 994, "symmetry": "A2g", "relative_intensity": null, "raman_active": false, "kinetic_energy": "H 79%, B 21%", "motion": "bends B₁₂H₁₂ groups"}, {"frequency_cm-1": 1073, "symmetry": "A2u (∥ c)", "relative_intensity": 4, "raman_active": false, "kinetic_energy": "H 54%, B 46%"}, {"frequency_cm-1": 1093, "symmetry": "Eu (⊥ c)", "relative_intensity": 8, "raman_active": false, "kinetic_energy": "H 58%, B 42%", "motion": "bends B₁₂H₁₂ groups"}, {"frequency_cm-1": 2526, "symmetry": "A2u (∥ c)", "relative_intensity": 0, "raman_active": false, "kinetic_energy": "H 91%", "motion": "stretches B–H"}, {"frequency_cm-1": 2530, "symmetry": "Eg", "relative_intensity": null, "raman_active": true, "kinetic_energy": "H 91%", "motion": "stretches B–H"}, {"frequency_cm-1": 2537, "symmetry": "Eu (⊥ c)", "relative_intensity": 100, "raman_active": false, "kinetic_energy": "H 91%", "motion": "stretches B–H"}, {"frequency_cm-1": 2540, "symmetry": "A1g", "relative_intensity": null, "raman_active": true, "kinetic_energy": "H 91%", "motion": "stretches B–H"}, {"frequency_cm-1": 2566, "symmetry": "Eu (⊥ c)", "relative_intensity": 31, "raman_active": false, "kinetic_energy": "H 91%", "motion": "stretches B–H"}, {"frequency_cm-1": 2574, "symmetry": "Eg", "relative_intensity": null, "raman_active": true, "kinetic_energy": "H 91%", "motion": "stretches B–H"}, {"frequency_cm-1": 2574, "symmetry": "A2u (∥ c)", "relative_intensity": 62, "raman_active": false, "kinetic_energy": "H 91%", "motion": "stretches B–H"}, {"frequency_cm-1": 2595, "symmetry": "A1g", "relative_intensity": null, "raman_active": true, "kinetic_energy": "H 91%", "motion": "stretches B–H"}]}, "ground_state": {"method": "r²SCAN", "program": "dft", "energy_above_hull_meV_per_atom": 2, "magnetic_order": "none"}, "notes_on_the_results": {"notes": ["The Born charges, as means over directions and each element's atoms, are 1.29 for Rb, 0.06 for B, −0.28 for H and −1.15 for I. A line's dipole needn't follow from the mean Born charges, since their principal values run from −0.13 to 0.40 for B and from −0.64 to −0.10 for H."]}, "run_times": {"this_property": ["r²SCAN DFPT Γ-point phonons, permittivity and Born charges with their ground state (28 atoms, 32 k-points, further k-points of its own for the field's response): 37 s on 16 vCPUs (AMD EPYC)."]}}